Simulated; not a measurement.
{"material": "Zr₅Ge₃ on CdTe(110)", "family": "metallic compounds on III–V and II–VI semiconductors", "design": {"semiconductor": "CdTe", "face": "(110)", "contact": "Zr5Ge3"}, "name": "Zr₅Ge₃ on CdTe(110)", "semiconductor": "CdTe", "semiconductor_face": "(110)", "contact": "Zr5Ge3", "contact_structure": "Mn₅Si₃ type", "contact_space_group": "P6_3/mcm", "spin": "none, so any magnetic order is left out", "terminating_element": null, "segregated_element": null, "method": "Periodic cells of alternating semiconductor and contact, each with two interfaces and its own orientation of the contact, which takes the strain. The learned potential PET-MAD chose each cell's endings and arrangement. Our DFT code then relaxed all but the semiconductor's middle in r²SCAN (PAW, 480 eV). A barrier joins r²SCAN's Fermi level to the bulk's HSE06 band edges through the electrostatic potential in that middle, with spin–orbit coupling in the valence edge. It and the interface energy are means of the cell's two interfaces. The interface energy is against the bulk semiconductor and the strained contact, whose strain energy is the learned potential's, at the chemical potentials given, which are in the middle of any range that is left free, and against the pure element for any added atoms. That with no reservoir has each cell at the potentials that favour it least, of those that the two crystals allow. A relaxation has settled once its forces are under 0.12 eV/Å and the next step promises under 0.03 eV, or once they are under 0.35 eV/Å and two steps have gained under 0.03 eV.", "check_against_measurements": {"summary": "This method failed its comparison with measurements on such contacts. Against 47 published barriers of cleanly laid contacts on III–V crystals, nearly all pure metals and two on an antimony-covered face, it was 0.30 eV off (root mean square), and 0.19 eV too low on average. The difference between two contacts on one crystal was 0.22 eV off, which is worse than the 0.17 eV of predicting none, though the difference between two semiconductors under one metal did beat that. These compounds, the ordered alloys and interface energies are unchecked. So these values are this method's, and aren't known to be a real contact's.", "properties": {}}, "notes": ["with one cell, the barrier is that of the arrangement found, and another search could give a different one", "every interface is clean and at 0 K; the search lets the outer 3 to 4 Å of each crystal mix, which for a reactive metal can take up most or all of the contact, as that may be only 11 Å thick", "the search is short and can miss the lowest arrangement, and the barriers have no image lowering or band bending", "the k-mesh is shifted to leave out the zone's centre, so states at a band's very edge aren't sampled; a negative barrier means that the Fermi level lies in the band, and its size is rough", "VASP supplied the band edges' small steps from the k-mesh to the true extrema, and the spin–orbit shift", "the comparison with measurements above has no II–VI crystal; in a separate one, electron barriers on ZnS, ZnTe and CdTe were nearly 0.4 eV too low"], "caution": "Some of these results are doubtful; see the notes after them.", "electron_barrier_eV": -0.08, "hole_barrier_eV": 1.32, "hse06_band_gap_eV": 1.24, "interface_energy_J_per_m2": 0.52, "interface_energy_with_no_reservoir_J_per_m2": 0.84, "values_are": "means over the cells", "cells_without_a_result": 0, "barrier_standard_error_eV": 0.14, "barrier_standard_error_is": "from the 0.14 eV by which such a contact's cells usually scatter", "chemical_potentials_against_the_elements_eV": {"Cd": -0.57, "Te": -0.57, "Zr": -0.71, "Ge": -1.18}, "cells": [{"contact_face": "(10-10)", "contact_strains_percent": [1.2, -0.6], "area_angstrom2": 91.3, "formula": "Cd39Ge32Te41Zr57", "electron_barrier_eV": -0.08, "hole_barrier_eV": 1.32, "interface_energy_J_per_m2": 0.52, "rough_electron_barriers_at_the_semiconductors_upper_and_lower_faces_from_the_field_in_its_middle_eV": [-0.2, 0.05], "k_mesh": [4, 2, 1], "largest_force_eV_per_angstrom": 0.119, "relaxation_settled": true, "thickest_mixed_layer_angstrom": 0.0, "contact_atoms": 89, "contact_atoms_over_3.6_angstrom_from_the_semiconductors": 67, "structure_from_the_learned_potential": {"lattice_angstrom": [[4.639, 6.561, 0.0], [-9.278, 6.561, 0.0], [3.181, -3.317, 50.051]], "species": ["Zr", "Zr", "Zr", "Zr", "Ge", "Ge", "Ge", "Ge", "Ge", "Ge", "Ge", "Ge", "Zr", "Zr", "Zr", "Zr", "Zr", "Zr", "Zr", "Zr", "Te", "Te", "Te", "Cd", "Cd", "Cd", "Te", "Te", "Cd", "Te", "Te", "Cd", "Cd", "Te", "Te", "Cd", "Cd", "Te", "Cd", "Te", "Te", "Te", "Cd", "Cd", "Cd", "Te", "Te", "Te", "Cd", "Cd", "Cd", "Te", "Te", "Te", "Cd", "Cd", "Cd", "Te", "Te", "Te", "Cd", "Cd", "Cd", "Te", "Te", "Te", "Cd", "Cd", "Cd", "Te", "Te", "Te", "Cd", "Cd", "Cd", "Te", "Te", "Te", "Cd", "Cd", "Cd", "Te", "Cd", "Cd", "Cd", "Te", "Te", "Cd", "Cd", "Te", "Te", "Te", "Cd", "Te", "Cd", "Cd", "Cd", "Te", "Te", "Te", "Zr", "Zr", "Zr", "Zr", "Zr", "Zr", "Zr", "Zr", "Zr", "Ge", "Ge", "Ge", "Ge", "Ge", "Ge", "Ge", "Ge", "Zr", "Zr", "Zr", "Zr", "Zr", "Zr", "Zr", "Zr", "Zr", "Zr", "Ge", "Ge", "Ge", "Ge", "Zr", "Zr", "Zr", "Zr", "Zr", "Zr", "Zr", "Zr", "Zr", "Zr", "Ge", "Ge", "Ge", "Ge", "Ge", "Ge", "Ge", "Ge", "Zr", "Zr", "Zr", "Zr", "Zr", "Zr", "Zr", "Zr", "Zr", "Zr", "Ge", "Ge", "Ge", "Ge", "Zr", "Zr", "Zr", "Zr", "Zr", "Zr"], "cartesian_positions_angstrom": [[2.019, 5.613, -19.156], [-4.956, 10.529, -19.165], [-0.303, 7.229, -19.155], [-2.634, 8.864, -19.147], [-2.88, 6.029, -18.773], [-7.015, 5.146, -18.769], [1.721, 2.766, -18.759], [-2.357, 1.89, -18.726], [-4.741, 8.407, -17.264], [-0.046, 5.104, -17.195], [-0.562, 9.331, -17.203], [4.114, 6.084, -17.179], [-4.955, 5.589, -16.887], [-7.268, 7.268, -16.785], [-2.64, 3.971, -16.72], [-0.316, 2.342, -16.662], [2.555, 3.958, -16.366], [1.46, 7.241, -16.323], [-2.028, 7.216, -16.303], [-3.192, 10.48, -16.311], [-6.554, 5.657, -14.472], [1.531, 2.379, -14.305], [-2.206, 2.427, -14.248], [-3.561, 5.614, -14.136], [3.197, 5.904, -14.135], [-0.274, 6.087, -14.122], [-3.152, 8.614, -13.993], [-4.761, 11.59, -11.715], [-2.263, 9.997, -11.689], [-0.004, 4.998, -11.518], [-4.444, 4.877, -11.497], [2.288, 3.328, -11.474], [-2.184, 3.244, -11.338], [-2.332, 8.35, -9.333], [-6.982, 8.119, -9.311], [-4.668, 13.02, -9.278], [-4.558, 6.627, -9.259], [2.335, 8.126, -9.154], [-0.083, 6.654, -9.202], [-4.632, 4.953, -6.974], [-4.654, 11.44, -6.949], [0.006, 4.923, -6.969], [-2.302, 9.862, -6.92], [-6.973, 9.796, -6.978], [-2.32, 3.321, -6.899], [-2.32, 8.201, -4.639], [-6.959, 8.201, -4.639], [-2.32, 1.64, -4.639], [-4.639, 6.561, -4.639], [-9.278, 6.561, -4.639], [0.0, 6.561, -4.639], [-4.639, 4.92, -2.32], [-4.639, 11.481, -2.32], [0.0, 4.92, -2.32], [-2.32, 9.841, -2.32], [-6.959, 9.841, -2.32], [-2.32, 3.28, -2.32], [-2.32, 8.201, 0.0], [-6.959, 8.201, 0.0], [-2.32, 1.64, 0.0], [-4.639, 6.561, 0.0], [-9.278, 6.561, 0.0], [0.0, 6.561, 0.0], [-4.639, 4.92, 2.32], [-4.639, 11.481, 2.32], [0.0, 4.92, 2.32], [-2.32, 9.841, 2.32], [-6.959, 9.841, 2.32], [-2.32, 3.28, 2.32], [-2.32, 8.201, 4.639], [-6.959, 8.201, 4.639], [-2.32, 1.64, 4.639], [-4.639, 6.561, 4.639], [-9.278, 6.561, 4.639], [0.0, 6.561, 4.639], [-4.652, 4.945, 6.995], [-4.607, 11.489, 6.973], [-0.012, 4.869, 6.94], [-2.302, 9.834, 6.936], [-6.926, 9.859, 6.919], [-2.358, 3.284, 6.91], [2.313, 8.081, 9.168], [-4.692, 6.649, 9.245], [-0.03, 6.516, 9.202], [-9.172, 6.598, 9.24], [-2.306, 8.179, 9.291], [-6.952, 8.34, 9.356], [-2.454, 3.324, 11.24], [-2.251, 9.852, 11.533], [-4.514, 11.545, 11.576], [-4.654, 5.033, 11.586], [-0.162, 4.917, 11.619], [2.364, 3.458, 11.645], [-2.164, 2.448, 14.013], [-8.652, 6.311, 14.044], [-5.401, 5.758, 14.225], [-1.08, 5.83, 14.252], [-5.83, 8.816, 14.29], [-2.125, 8.7, 14.307], [2.11, 5.566, 14.477], [0.61, 3.084, 14.562], [3.395, 7.248, 16.355], [-6.998, 7.19, 16.389], [-2.345, 3.983, 16.443], [-1.212, 10.419, 16.434], [-4.074, 8.835, 16.75], [-6.408, 10.46, 16.833], [-1.767, 7.196, 16.87], [0.529, 5.536, 16.92], [-4.327, 6.028, 17.207], [-3.826, 11.606, 17.234], [0.317, 2.73, 17.242], [0.778, 8.388, 17.29], [-6.123, 8.391, 18.792], [2.612, 6.009, 18.818], [-2.048, 9.272, 18.83], [-1.504, 5.127, 18.865], [-8.728, 7.187, 19.197], [-1.771, 2.282, 19.209], [-6.41, 5.563, 19.207], [-4.094, 3.932, 19.228], [-4.663, 10.489, 19.763], [-0.018, 7.21, 19.81], [-3.532, 7.193, 19.785], [1.134, 3.902, 19.775], [-6.416, 8.002, 21.532], [-1.785, 4.722, 21.56], [-3.445, 12.202, 21.542], [1.2, 8.931, 21.556], [-4.739, 5.473, 21.553], [-0.086, 2.186, 21.544], [-1.765, 9.679, 21.546], [2.89, 6.396, 21.541], [-4.658, 10.498, 23.334], [-0.017, 7.216, 23.337], [-3.522, 7.186, 23.333], [1.118, 3.904, 23.332], [-8.727, 7.2, 23.879], [-4.089, 3.923, 23.885], [-6.411, 5.561, 23.884], [-1.767, 2.28, 23.885], [-2.026, 9.293, 24.271], [2.615, 6.011, 24.268], [-6.147, 8.387, 24.265], [-1.506, 5.107, 24.277], [-3.829, 11.667, 25.844], [0.812, 8.387, 25.839], [-4.346, 6.016, 25.841], [0.295, 2.732, 25.838], [-6.407, 10.482, 26.228], [-1.769, 7.204, 26.227], [-4.089, 8.843, 26.227], [0.553, 5.562, 26.227], [-6.976, 7.217, 26.776], [-2.335, 3.935, 26.774], [-1.2, 10.467, 26.779], [3.436, 7.186, 26.779], [-4.097, 11.286, 28.58], [0.531, 7.999, 28.563], [-5.761, 8.925, 28.565], [-1.122, 5.648, 28.56], [-2.412, 8.755, 28.561], [2.227, 5.468, 28.566], [-4.082, 6.404, 28.568], [0.573, 3.116, 28.561], [-6.979, 7.208, 30.329], [-2.365, 3.921, 30.283], [-1.209, 10.486, 30.322], [3.455, 7.178, 30.321]]}, "structure_relaxed_in_r2scan": {"lattice_angstrom": [[4.639, 6.561, 0.0], [-9.278, 6.561, 0.0], [3.175, -3.32, 50.025]], "species": ["Zr", "Zr", "Zr", "Zr", "Ge", "Ge", "Ge", "Ge", "Ge", "Ge", "Ge", "Ge", "Zr", "Zr", "Zr", "Zr", "Zr", "Zr", "Zr", "Zr", "Te", "Te", "Te", "Cd", "Cd", "Cd", "Te", "Te", "Cd", "Te", "Te", "Cd", "Cd", "Te", "Te", "Cd", "Cd", "Te", "Cd", "Te", "Te", "Te", "Cd", "Cd", "Cd", "Te", "Te", "Te", "Cd", "Cd", "Cd", "Te", "Te", "Te", "Cd", "Cd", "Cd", "Te", "Te", "Te", "Cd", "Cd", "Cd", "Te", "Te", "Te", "Cd", "Cd", "Cd", "Te", "Te", "Te", "Cd", "Cd", "Cd", "Te", "Te", "Te", "Cd", "Cd", "Cd", "Te", "Cd", "Cd", "Cd", "Te", "Te", "Cd", "Cd", "Te", "Te", "Te", "Cd", "Te", "Cd", "Cd", "Cd", "Te", "Te", "Te", "Zr", "Zr", "Zr", "Zr", "Zr", "Zr", "Zr", "Zr", "Zr", "Ge", "Ge", "Ge", "Ge", "Ge", "Ge", "Ge", "Ge", "Zr", "Zr", "Zr", "Zr", "Zr", "Zr", "Zr", "Zr", "Zr", "Zr", "Ge", "Ge", "Ge", "Ge", "Zr", "Zr", "Zr", "Zr", "Zr", "Zr", "Zr", "Zr", "Zr", "Zr", "Ge", "Ge", "Ge", "Ge", "Ge", "Ge", "Ge", "Ge", "Zr", "Zr", "Zr", "Zr", "Zr", "Zr", "Zr", "Zr", "Zr", "Zr", "Ge", "Ge", "Ge", "Ge", "Zr", "Zr", "Zr", "Zr", "Zr", "Zr"], "cartesian_positions_angstrom": [[2.029, 5.618, -19.136], [-4.954, 10.518, -19.149], [-0.303, 7.229, -19.138], [-2.625, 8.881, -19.144], [-2.896, 6.054, -18.777], [-7.026, 5.168, -18.783], [1.729, 2.76, -18.775], [-2.358, 1.898, -18.738], [-4.724, 8.375, -17.241], [-0.056, 5.109, -17.207], [-0.536, 9.342, -17.202], [4.108, 6.086, -17.191], [-4.973, 5.574, -16.876], [-7.276, 7.266, -16.749], [-2.612, 3.997, -16.702], [-0.313, 2.349, -16.646], [2.503, 3.967, -16.386], [1.437, 7.266, -16.318], [-2.038, 7.209, -16.322], [-3.155, 10.504, -16.356], [-6.54, 5.636, -14.464], [1.55, 2.354, -14.308], [-2.188, 2.423, -14.248], [-3.516, 5.611, -14.141], [3.037, 5.889, -14.086], [-0.26, 6.113, -14.127], [-3.222, 8.656, -14.021], [-4.745, 11.582, -11.706], [-2.238, 9.967, -11.752], [0.012, 4.982, -11.496], [-4.437, 4.861, -11.485], [2.308, 3.304, -11.512], [-2.17, 3.228, -11.364], [-2.326, 8.346, -9.334], [-6.977, 8.108, -9.307], [-4.668, 13.005, -9.294], [-4.55, 6.613, -9.277], [2.336, 8.114, -9.151], [-0.088, 6.641, -9.217], [-4.627, 4.952, -6.955], [-4.65, 11.443, -6.93], [0.01, 4.922, -6.95], [-2.299, 9.858, -6.951], [-6.968, 9.794, -7.012], [-2.317, 3.316, -6.934], [-2.32, 8.201, -4.639], [-6.959, 8.201, -4.639], [-2.32, 1.64, -4.639], [-4.639, 6.561, -4.639], [-9.278, 6.561, -4.639], [0.0, 6.561, -4.639], [-4.639, 4.92, -2.32], [-4.639, 11.481, -2.32], [0.0, 4.92, -2.32], [-2.32, 9.841, -2.32], [-6.959, 9.841, -2.32], [-2.32, 3.28, -2.32], [-2.32, 8.201, 0.0], [-6.959, 8.201, 0.0], [-2.32, 1.64, 0.0], [-4.639, 6.561, 0.0], [-9.278, 6.561, 0.0], [0.0, 6.561, 0.0], [-4.639, 4.92, 2.32], [-4.639, 11.481, 2.32], [0.0, 4.92, 2.32], [-2.32, 9.841, 2.32], [-6.959, 9.841, 2.32], [-2.32, 3.28, 2.32], [-2.32, 8.201, 4.639], [-6.959, 8.201, 4.639], [-2.32, 1.64, 4.639], [-4.639, 6.561, 4.639], [-9.278, 6.561, 4.639], [0.0, 6.561, 4.639], [-4.652, 4.942, 6.97], [-4.615, 11.492, 6.954], [-0.012, 4.884, 6.926], [-2.312, 9.834, 6.967], [-6.935, 9.848, 6.956], [-2.351, 3.284, 6.941], [2.32, 8.082, 9.164], [-4.712, 6.633, 9.255], [-0.038, 6.527, 9.22], [-9.158, 6.582, 9.265], [-2.329, 8.18, 9.281], [-6.957, 8.34, 9.358], [-2.441, 3.32, 11.262], [-2.296, 9.83, 11.576], [-4.552, 11.524, 11.566], [-4.68, 4.989, 11.553], [-0.201, 4.974, 11.592], [2.287, 3.404, 11.762], [-2.133, 2.443, 14.011], [-8.603, 6.316, 14.033], [-5.48, 5.787, 14.178], [-1.124, 5.809, 14.26], [-5.759, 8.826, 14.318], [-2.116, 8.739, 14.338], [2.119, 5.554, 14.488], [0.609, 3.085, 14.581], [3.446, 7.182, 16.364], [-6.987, 7.234, 16.39], [-2.267, 3.948, 16.458], [-1.27, 10.467, 16.444], [-4.06, 8.856, 16.802], [-6.393, 10.459, 16.838], [-1.783, 7.185, 16.882], [0.532, 5.523, 16.913], [-4.316, 6.02, 17.195], [-3.835, 11.641, 17.237], [0.324, 2.732, 17.267], [0.755, 8.374, 17.307], [-6.141, 8.403, 18.838], [2.601, 6.011, 18.837], [-2.031, 9.269, 18.864], [-1.488, 5.109, 18.893], [-8.721, 7.184, 19.214], [-1.778, 2.269, 19.209], [-6.39, 5.57, 19.2], [-4.088, 3.932, 19.23], [-4.641, 10.484, 19.786], [-0.031, 7.217, 19.821], [-3.531, 7.182, 19.786], [1.14, 3.886, 19.768], [-6.427, 7.986, 21.55], [-1.793, 4.706, 21.563], [-3.441, 12.204, 21.55], [1.201, 8.925, 21.562], [-4.73, 5.481, 21.557], [-0.088, 2.194, 21.55], [-1.743, 9.707, 21.555], [2.907, 6.411, 21.544], [-4.646, 10.502, 23.338], [-0.005, 7.222, 23.341], [-3.516, 7.185, 23.334], [1.122, 3.896, 23.337], [-8.723, 7.201, 23.877], [-4.083, 3.923, 23.878], [-6.404, 5.563, 23.883], [-1.76, 2.28, 23.88], [-2.022, 9.294, 24.269], [2.612, 6.015, 24.266], [-6.146, 8.392, 24.265], [-1.502, 5.11, 24.273], [-3.824, 11.671, 25.841], [0.817, 8.39, 25.836], [-4.342, 6.015, 25.833], [0.298, 2.733, 25.834], [-6.401, 10.482, 26.223], [-1.766, 7.203, 26.222], [-4.084, 8.844, 26.22], [0.556, 5.561, 26.223], [-6.97, 7.223, 26.767], [-2.331, 3.941, 26.767], [-1.196, 10.464, 26.77], [3.443, 7.181, 26.77], [-4.108, 11.269, 28.564], [0.523, 7.981, 28.549], [-5.764, 8.927, 28.546], [-1.125, 5.646, 28.54], [-2.409, 8.76, 28.543], [2.235, 5.475, 28.546], [-4.068, 6.425, 28.549], [0.582, 3.133, 28.553], [-6.974, 7.206, 30.295], [-2.36, 3.918, 30.255], [-1.21, 10.483, 30.296], [3.456, 7.179, 30.298]]}}], "notes_on_the_results": {"notes": ["at electron barriers under 0.12 eV the Fermi level is inside r²SCAN's own conduction band, whose electrons may hold the barrier up", "the search could add or remove atoms at the chemical potentials given, as if from a reservoir, and the interface energy includes what that gained; had the two crystals been their only source, with pure elements left over, the same cells would give 0.84 J/m², or less if those elements reacted in turn", "the calculated gap is 0.2 to 0.4 eV narrower than the measured one"]}, "run_times": ["structure search with the learned potential PET-MAD (169 atoms): 898 s on 16 vCPUs (AMD EPYC).", "r²SCAN relaxation in our DFT code (169 atoms): 183 s on 60 vCPUs (Intel Xeon).", "r²SCAN single point in our DFT code (169 atoms): 1,613 s on 60 vCPUs (Intel Xeon)."]}